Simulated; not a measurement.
{"formula": "BiI3", "space_group": "R-3", "property": "relaxed structure and ground state", "method": {"name": "PBE", "program": "VASP 6.6.1", "in_general": "The crystal is relaxed with density functional theory in VASP, a plane-wave PAW code, using PBE, a GGA functional, with spin. DFT starts from a learned potential's guess (PET-MAD or PET-OMat) where that lies near the starting structure, and from the starting structure too where the guess goes far. A few collinear magnetic orders are tried wherever a moment survives, and the relaxation keeps the starting symmetry unless such an order lowers it. All this is at 0 K, for perfectly ordered crystals, without zero-point energy, spin–orbit coupling, a Hubbard U or long-range dispersion forces. VASP gives the energies, forces and stresses, and our own optimiser moves the atoms and the cell, with the stress corrected for the finite cutoff.", "caveats": ["Spin–orbit coupling, which is left out, may narrow this gap. In our tests on 266 insulators with bismuth, pooled over methods from PBE and r²SCAN to hybrids and G₀W₀, it took 0.45 eV off the gap in the median, and up to 1.7."]}, "caution": "Some of these results are doubtful; see the notes after them.", "structure": {"cell": {"a": 7.836, "c": 23.428}, "sites": [["Bi", "6c", 0, 0, 0.1667], ["I", "18f", 0.0211, 0.3338, 0.9111]], "relaxed_in": "PBE", "starting_structure": "a measured one from the Crystallography Open Database", "before_relaxation": {"space_group": "R-3", "cell": {"a": 7.516, "c": 20.718}, "sites": [["Bi", "6c", 0, 0, 0.1667], ["I", "18f", 0.002, 0.3415, 0.9195]]}}, "values": {"volume_Å3_per_atom": 51.91, "density_g_per_cm3": 4.72, "formation_energy_eV_per_atom": -0.481, "band_gap_eV": 2.52, "least_direct_gap_eV": 2.61, "magnetic_order": "none"}, "measured": ["Measured at an unlisted temperature: a = 7.516 Å and c = 20.718 Å (Zeitschrift für Kristallographie 123, 67, 1966; COD 8104287). The relaxed volume is 22.9% larger. In the measured cell, the relaxed fractional coordinates put every atom within 0.25 Å of its measured place."], "notes_on_the_results": {"notes": ["Relaxed BiI₃: space group R-3, 8 atoms in the primitive cell, 51.91 Å³ per atom, 4.72 g/cm³", "Neighbours: Bi has 6 I at 3.12 Å [BiI₆ octahedron, angles 87 to 94°]. I has 2 Bi at 3.12 Å (93° apart).", "The strongest bonds, judged by their lengths, form layers, and the shortest contact between those is I–I at 4.88 Å.", "Formation energy: −0.481 eV per atom, from rhombohedral Bi (space group R-3m) and solid I₂ (space group Cmce).", "Magnetism: no moments survive from a start with parallel spins.", "Band gap (PBE): 2.52 eV, indirect, from a point near k = (0.11, 0.11, 0.83) to the zone-boundary point k = (0, 0, 1.5). At their nearest, the two edges' k-points lie 0.25 Å⁻¹ apart. The least direct gap is 2.61 eV, at a point near k = (0.04, 0.04, 1.5). Spin–orbit coupling, which is left out, may narrow this gap. In our tests on 266 insulators with bismuth, pooled over methods from PBE and r²SCAN to hybrids and G₀W₀, it took 0.45 eV off the gap in the median, and up to 1.7. Here k is in the reciprocal axes of the conventional cell."], "on_the_method": {"caveats": ["Its layers, chains or molecules are all but unbound in this functional, so its volume probably depends on where the relaxation stopped."]}}, "run_times": {"this_calculation": ["VASP, PBE single point (8 atoms, 16 k-points, spin-polarised, light settings): 2.8 min on 16 vCPUs (AMD EPYC).", "The learned potential PET-OMat, finite-difference Hessian to precondition DFT's relaxation, 3 runs (8 atoms): 9 to 12 s each on 4 vCPUs, summing to 31 s.", "VASP, PBE relaxation, 3 runs (8 atoms): from 67 s (16 k-points, 3 steps) to 2.3 min (16 k-points, 7 steps) on 16 vCPUs (AMD EPYC), summing to 5.5 min.", "VASP, PBE single point with band energies, 2 runs (8 atoms, 25 k-points): 59 s (bands at 21 k-points) and 2.1 min (bands at 99 k-points) on 16 vCPUs (AMD EPYC).", "Together these used 3.1 vCPU-hours."]}}